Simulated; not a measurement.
{"formula": "CsH", "space_group": "Fm-3m", "property": "lattice thermal conductivity", "of": {"temperature_K": 300}, "method": {"name": "the phonons' Boltzmann equation with three-phonon, four-phonon and isotope scattering, and wave-like tunnelling between branches, on forces from r²SCAN+rVV10", "program": "The DFT code, phono3py 4.13 and FourPhonon 1.3, with our own scripts for the force constants", "known_error": "In our tests near 300 K, some in PBEsol, crystals that were too anharmonic for this method or had imaginary modes came out at 0.3 to 4 times the measured value."}, "notes": ["Wavevectors q are in the reciprocal axes of the conventional cell.", "The remaining notes are on the crystal's structure and ground state.", "A real form can lie above another if it is made at high pressure or temperature. DFT can also misrank two forms, as r²SCAN puts rutile above anatase, and hcp Co above bcc.", "The gap in r²SCAN+rVV10 is typically 20 to 30% too narrow, by our tests."], "caution": "Some of these results are doubtful; see the notes after them.", "structure": {"cell": {"a": 6.288}, "sites": [["Cs", "4a", 0, 0, 0], ["H", "4b", 0.5, 0.5, 0.5]], "relaxed_in": "r²SCAN+rVV10", "starting_structure": "a measured one from the Crystallography Open Database"}, "values": {"conductivity_W_per_m_K": null}, "ground_state": {"method": "r²SCAN+rVV10", "program": "dft", "energy_above_hull_meV_per_atom": 6, "magnetic_order": "none"}, "notes_on_the_results": {"notes": ["The conductivity isn't settled, since in displacements as large as thermal motion's at 300 K the cubic forces are 30.8% of the harmonic ones, and we trust force constants of the lattice at rest only up to 30%. The fitted force constants give no imaginary phonon.", "Its phonons' widths are on average 21.8% of their frequencies, counting none as over 100%, where we trust this perturbation theory only up to 8%. The solution itself came to 1.72 W/(m K), as a mean over directions. That and the figures below may be far off, and count as no values. In our tests, crystals that were too anharmonic mostly came out at 0.4 to 0.9 times their measured conductivities, but CuI at 4 times. The force constants were fitted to the forces in 72 randomly displaced supercells, with Born charges found by perturbation theory with r²SCAN.", "The heat capacity is 1.05 MJ/(m³ K). In displacements as large as classical thermal motion's, the cubic forces are 31% of the harmonic ones. The strongest bonds set that figure, which says little of a loosely held atom. Over all the modes, most of which carry little heat, the phonons' widths are on average 21.8% of their frequencies. Four-phonon collisions make 30% of the scattering of those that carry the heat.", "Half of the heat is carried by phonons below 34 cm⁻¹, and nine tenths below 55, in a spectrum that reaches 728 and whose widest gap runs from 64 to 438. Half is carried by free paths of over 14 nm, in modes that hold 8.4% of the heat capacity. Half is carried by phonons that are faster than 1.1 km/s, and half by those that live longer than 10 ps. These medians follow whichever modes still carry the heat, so more scattering can raise them.", "By frequency, in steps of 50 cm⁻¹ from zero, the shares of the heat are 86, 8, 0, 0, 0, 0, 0, 0, 0 and 0%, with 5% above 500. By branch, counted from the lowest at each wavevector, they are 39, 35, 21, 1, 1 and 4%.", "These are the 8 modes with the largest shares of the heat on this mesh of 9,261 wavevectors, each with its number of equivalent wavevectors, its frequency, speed and lifetime, and their joint share: branch 3 at q = (1/21, 1/21, 1/21), ×8, 9 cm⁻¹, 2.1 km/s, 43 ps, 1.3%; branch 1 at q = (2/21, 2/21, 0), ×12, 8 cm⁻¹, 1.1 km/s, 130 ps, 1.1%; branch 2 at q = (1/7, 1/21, 1/21), ×24, 11 cm⁻¹, 1.7 km/s, 28 ps, 1.1%; branch 1 at q = (4/21, 2/21, 0), ×24, 12 cm⁻¹, 1.0 km/s, 68 ps, 0.9%; branch 1 at q = (2/21, 0, 0), ×6, 5 cm⁻¹, 1.0 km/s, 170 ps, 0.9%; branch 2 at q = (2/21, 0, 0), ×6, 5 cm⁻¹, 1.0 km/s, 170 ps, 0.9%; branch 1 at q = (1/3, 5/21, 1/21), ×48, 24 cm⁻¹, 1.1 km/s, 26 ps, 0.9%; branch 3 at q = (5/21, 1/7, 1/21), ×48, 34 cm⁻¹, 2.1 km/s, 6.8 ps, 0.8%. The modes nearest Γ also stand for the longer waves that the mesh misses, so their shares, and those of the lowest frequencies, depend on the mesh. The four-phonon rates are sampled at random, so the lifetime and share of a mode that is scattered mostly that way can be far off.", "It would be 101% higher without four-phonon scattering, the same with one isotope of each element, and 4% lower by relaxation times, which treat every collision as resisting the flow. The rise without four-phonon scattering is more than those collisions' share suggests, partly since it rests on modes with little other scattering, which are sampled coarsely. Tunnelling between modes gives 10% of it, or 0.17 W/(m K), which is left out of the shares of the heat above. Our own correction for the longest sound waves, which phono3py's mesh samples poorly, gives 2% of the conductivity. In grains of 100 nm, whose walls scatter every phonon, it is 1.49 W/(m K), or 87% as much. That includes 0.17 W/(m K) of tunnelling, which was calculated again with the walls' scattering added to the modes' widths. Of the heat in those grains, tunnelling aside, half is carried below 35 cm⁻¹ and nine tenths below 56, and the lowest three branches carry 94%. Tunnelling isn't calculated again for the mean values without four-phonon scattering and with one isotope of each element, but is held at 0.17 W/(m K).", "By the fitted force constants, the lowest optical mode at Γ is 438 cm⁻¹, with 99% of its kinetic energy on H; and the lowest mode of the waves that double the cell, at X, is 29 cm⁻¹, moving the atoms mostly across the wavevector, with 99% of its kinetic energy on Cs. Under 40 cm⁻¹ the fit can be off by tens of cm⁻¹, and can hide a weak instability. A mode can be low because its atoms are heavy, so these shares needn't show which atom is held most loosely.", "At 300 K its phonons are strongly damped. Heat then also shifts their frequencies, which is left out, and can change the value by a third or more. Hydrogen's zero-point motion is large, and its effect on the force constants is left out. In our test, r²SCAN gave LiH 1.5 times its measured conductivity, and NaH 3 times a pressed pellet's.", "A separate calculation of its harmonic spectrum, by frozen waves, found no imaginary mode at its own wavevectors.", "The remaining notes are on the crystal's structure and ground state.", "The crystal lies 6 meV per atom above another structure of this formula, one from the Materials Project in space group Pm-3m."]}, "run_times": {"this_property": ["Drawing of randomly displaced supercells: 1 s on 4 vCPUs (AMD EPYC).", "r²SCAN+rVV10 single point, 48 runs: from 5 s (30 atoms, 2×2×2 k-mesh) to 13 s (30 atoms, 3×3×3 k-mesh) on 16 vCPUs, summing to 6.1 min.", "r²SCAN+rVV10 single point, 28 runs: from 8 s (16 atoms, 12 k-points) to 17 s (22 atoms, 12 k-points) on 4 vCPUs (AMD EPYC), summing to 5.8 min.", "r²SCAN DFPT permittivity and Born charges with their ground state (2 atoms, 6×6×6 k-mesh, further k-points of its own for the field's response): 11 s on 4 vCPUs (AMD EPYC).", "phono3py and FourPhonon, phonon Boltzmann transport with three-phonon scattering and randomly sampled four-phonon processes, after a fit of force constants to given forces (2 atoms, 9,261 three-phonon q-points): 1.8 min on 16 vCPUs (AMD EPYC).", "Together these used 2.5 vCPU-hours."]}}